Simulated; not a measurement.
{"formula": "U3VSb5", "space_group": "P6_3/mcm", "property": "plasma frequency and Fermi velocity", "method": {"name": "r²SCAN", "program": "The DFT code and BoltzTraP2 26.3.1", "known_error": "In our tests on 28 metals, its plasma frequencies missed the measured ones by 13% in the median and were mostly too high, most of all in the magnets Fe and FeSn, at 1.7 and 2.6 times the measured."}, "notes": ["BoltzTraP2 interpolated the bands from 112 irreducible k-points. The sums over the Fermi surface are at 300 K, without spin–orbit coupling. The plasma frequency is Drude's, unscreened. All electrons are taken to have one mean free path λ, which isn't calculated. Correlations that make electrons heavier are left out.", "In reality an actinide's 5f bands are much changed by spin–orbit coupling and by correlation, which are left out, so these figures are only a rough guide wherever those bands reach the Fermi level.", "These are the figures of the magnetic order that is given, and can change much with that order.", "The remaining notes are on the crystal's structure and ground state.", "A partly filled 5f shell has several states in r²SCAN, and a calculation can end in one that is up to 0.1 eV per atom above the lowest, with another gap and another ranking of the magnetic orders. In our tests, r²SCAN's volumes for metals with moments on uranium ran from 4% too small to 7% too large.", "DFT can miss strong correlation in the 5f bands of uranium, so the real states at the Fermi level may be quite different.", "r²SCAN can give a metal moments that are too large, or that the real one lacks, and can choose the wrong order."], "caution": "The crystal's structure or ground state is in some doubt; see the notes after the results.", "values": {"plasma_frequency_eV": 2.71, "rms_fermi_velocity_1e5_m_per_s": 3.6, "resistivity_times_mean_free_path_1e-16_ohm_m2": 37.6, "lowest_plasma_frequency_eV": 1.77, "highest_plasma_frequency_eV": 3.98, "resistivity_times_mean_free_path_along_best_axis_1e-16_ohm_m2": 20.6, "resistivity_times_mean_free_path_along_worst_axis_1e-16_ohm_m2": 64.3, "spin_polarisation_of_current_percent": -75}, "structure": {"cell": {"a": 9.244, "c": 6.211}, "sites": [["U", "6g", 0.387, 0, 0.25], ["V", "2b", 0, 0, 0], ["Sb", "4d", "1/3", "2/3", 0], ["Sb", "6g", 0.744, 0, 0.25]], "relaxed_in": "r²SCAN", "starting_structure": "a calculated one from the Materials Project"}, "ground_state": {"method": "r²SCAN", "program": "dft", "energy_above_hull_meV_per_atom": 0, "magnetic_order": "ferromagnetic"}, "notes_on_the_results": {"notes": ["The plasma frequency is 1.77 eV in the ab plane and 3.98 along c, with a root mean square of 2.71.", "The resistivity times λ is 64.3 × 10⁻¹⁶ Ω m² in the ab plane and 20.6 along c, with a harmonic mean of 37.6.", "The mean plasma frequency is 0.96 eV for the majority spin and 2.54 eV for the minority spin, which add in squares. In these sums the two spins have 0.45 and 0.10 states per eV and atom, with root-mean-square velocities of 1.41 and 7.79 × 10⁵ m/s. With one relaxation time, the current's spin polarisation is 75%, in favour of the minority spin.", "The remaining notes are on the crystal's structure and ground state.", "The ground state's moments on uranium are the spins alone, without the orbital moments that spin–orbit coupling brings. The real moments on uranium, and their order, may be quite different, and in many such metals they vanish."]}, "run_times": {"this_property": ["r²SCAN single point with band energies, 5 runs (18 atoms, 216 k-points, spin-polarised): from 37 s (bands at 48 k-points) to 2.4 min (bands at 320 k-points) on 16 vCPUs (AMD EPYC), summing to 7.4 min.", "BoltzTraP2, band interpolation and Boltzmann transport, 3 runs (18 atoms, 24 bands): from 11 s (25 irreducible k-points) to 13 s (112 irreducible k-points) on 4 vCPUs (AMD EPYC), summing to 37 s.", "Together these used 2.0 vCPU-hours."]}}